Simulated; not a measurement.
{"step": "MoHCp2* → MoCp2* + H*", "abbreviations": {"Cp": "cyclopentadienyl, C5H5"}, "face": "Mo(321)", "about": "Part of a network of reactions for the thermal atomic layer deposition of Mo on itself. The slab was cut from the crystal at rev-vdW-DF2's lattice (a = 3.149 Å), and is 8.2 Å thick, with its lowest 45% of atoms held. It has narrow (110) terraces, between close-packed steps. In rev-vdW-DF2's tests of this slab with Cl, CO and an adatom, a finer k-mesh than the energies' moved an energy of adsorption by up to 0.02 eV (0.9%), a wider cell (where the site was the same) by 0.010 eV (0.5%), and more held layers by 0.007 eV (0.4%), where the percentages are of those energies' mean size.", "method": "Plane-wave PAW DFT in our DFT code. rev-vdW-DF2 made the structures and vibrations, from starts that learned potentials proposed, and r²SCAN+rVV10, optB88-vdW and RPBE are single points on those structures. optB88-vdW is close kin to rev-vdW-DF2, so their agreement shows little, and RPBE has no dispersion, so it binds large fragments too weakly. A star marks what is adsorbed. Each fragment is alone in its cell on a clean face, where a film that grows is crowded and rough. Energies are electronic, with no zero-point energy unless they say so. The slab is Mo99, with its lowest 45 atoms held, in a cell of 1.67 nm² by 25 Å, with a dipole correction. Its k-mesh is 2×2 shifted for structures and 2×2 shifted for energies, which are extrapolated from a Gaussian smearing of 0.2 eV. Each energy had a search for lower electronic states. rev-vdW-DF2's also tested for a magnet, and the other methods have spin only where it found one. Wavenumbers are with the slab held still, so by the reduced mass the stretch of a bond to one of its atoms is too low, by up to about half where that atom is much the lighter. Reactants and products are each at their lowest found, and apart, from runs that aren't among those timed here. Atoms count as bonded within 1.22 times the sum of their covalent radii plus 0.1 Å, and hollows of different stacking aren't told apart.", "search": "The learned potential PET-MAD began 18 scans and 40 guesses with the bonds half made, and refined the lowest, which it also tried at 24 other places. Another learned potential climbed from 32 copies of the lowest tops. A second search began from a low pose of MoHCp2* that DFT had relaxed. DFT tried 4 of the lowest paths, and a lower one may exist. Moves between sites and conformers are taken to be faster than the step. One calculator jumped between all these structures, which is the likely cause of any warning on its trajectory's energy.", "known_errors": ["Against 15 barriers of small molecules on Ru, Rh, Ir and NiAl, derived from measurements (three are those of functionals that match molecular beams, one of them RPBE), the mean absolute error was 0.41 eV (46% of the mean size) in rev-vdW-DF2, 0.50 (55%) in r²SCAN+rVV10, 0.35 (39%) in optB88-vdW and 0.16 (18%) in RPBE. On average rev-vdW-DF2 put the 7 from the gas 0.56 eV (77%) too low, the 5 splittings on the surface 0.29 eV (31%) too low and the 3 recombinations 0.28 eV (22%) too high. In rev-vdW-DF2, 29 differences between them of over 0.2 eV (0.87 on average) were 58% off, and 86% had the right sign. So rev-vdW-DF2 missed our pass mark (0.2 eV and 25%, with differences under 50% off and 85% right in sign). RPBE met it. Trends between faces are barely tested. No measured case had a halogen, a precursor or a large ligand, or was on Mo or a silicide.", "In all 26 whole reactions that were checked against tabulated enthalpies (of metal halides, carbonyls and RuO₄), all four methods put the way from the gaseous precursor to the film too far uphill, by a mean 1.6 to 1.9 eV a molecule (47% to 57% of the mean size). Their spread doesn't show this error, and how it's shared among the steps is unknown.", "A random 162 steps were searched again on PET-MAD alone, about three times as hard and from another seed. In rev-vdW-DF2 its top was over 0.1 eV lower (about 14% of a typical barrier) in 24, and that much higher in 11. Only 10 of the lower ones were converged saddles that lead to the products, and those were at most 0.5 eV lower.", "As a test of the program alone, VASP made r²SCAN+rVV10 single points on the same structures for 1099 steps of smaller fragments without spin. Its barriers differed from our DFT code's by a mean 0.004 eV (0.6% of their mean size), and by at most 0.03."], "outcome": "The top is a saddle that was converged on DFT's forces, with a negative curvature along its mode. DFT relaxations from its two sides gave the structures before and after it. Those could stop at 0.05 eV/Å, so either may be a shelf and no true minimum.", "top_above_the_reactants_eV": {"rev-vdW-DF2": 0.05, "r²SCAN+rVV10": 0.05, "optB88-vdW": 0.04, "RPBE": 0.03, "range": "0.02 eV, of values near zero (0.01 eV without RPBE)"}, "reaction_energy_eV": {"rev-vdW-DF2": -0.3, "r²SCAN+rVV10": -0.4, "optB88-vdW": -0.3, "RPBE": -0.33, "range": "0.10 eV, 30% of their mean size (0.10 eV without RPBE)", "signs": "agree"}, "rates": {"about": "By transition-state theory, at kT/h over the highest in free energy of the top and the two sides, with no tunnelling, diffusion or count of equivalent paths. Where two fragments meet, a constant is per site, and is to be multiplied by both coverages. The adsorbate's atoms vibrate harmonically on a rigid slab, with imaginary modes and those under 50 cm⁻¹ raised to that, which understates the entropy of what is loosely bound.", "°C": [200, 300, 400], "forward": {"rev-vdW-DF2_zero_point_change_to_the_top_eV": -0.04, "rev-vdW-DF2_prefactor_over_the_top_at_300_°C_per_s": "3.8e+12", "log10_rate_constant_per_s": {"rev-vdW-DF2": [12.5, 12.5, 12.6], "r²SCAN+rVV10": [12.5, 12.5, 12.6], "optB88-vdW": [12.6, 12.6, 12.6], "RPBE": [12.6, 12.6, 12.7], "range": [0.1, 0.1, 0.1], "range_without_RPBE": [0.1, 0.1, 0.0]}}, "backward": {"rev-vdW-DF2_zero_point_change_to_the_top_eV": -0.07, "rev-vdW-DF2_prefactor_over_the_top_at_300_°C_per_s": "5.7e+12", "log10_rate_constant_per_s": {"rev-vdW-DF2": [9.8, 10.3, 10.7], "r²SCAN+rVV10": [8.6, 9.4, 10.0], "optB88-vdW": [9.9, 10.4, 10.8], "RPBE": [9.5, 10.2, 10.6], "range": [1.3, 1.0, 0.8], "range_without_RPBE": [1.3, 1.0, 0.8]}}}, "in_rev-vdW-DF2": {"apart": {"MoHCp2*": "Mo to 6 Mo; C to 1 Mo (×6); C to 3 Mo (×2); H to 1 Mo (×2); H to 2 Mo", "MoCp2*": "Mo to 6 Mo; C to 2 Mo (×2); C to 1 Mo (×5); C to 3 Mo (×2); H to 1 Mo (×2)", "H*": "H to 2 Mo"}, "along_the_path": {"before": {"eV_against_the_top_on_the_structures_mesh": -0.05, "parting_Mo1–H22_Å": 1.95, "bonded": "Mo to 6 Mo; C to 3 Mo (×2); H to 1 Mo (×2); C to 1 Mo (×4); C to 2 Mo; H to 2 Mo"}, "top": {"eV_against_the_top_on_the_structures_mesh": 0.0, "parting_Mo1–H22_Å": 2.43, "bonded": "Mo to 6 Mo; C to 3 Mo (×2); H to 1 Mo (×2); C to 1 Mo (×4); C to 2 Mo; H to 3 Mo"}, "after": {"eV_against_the_top_on_the_structures_mesh": 0.0, "parting_Mo1–H22_Å": 2.57, "bonded": "Mo to 6 Mo; C to 3 Mo (×2); H to 1 Mo (×2); C to 1 Mo (×4); C to 2 Mo; H to 3 Mo"}}, "at_the_top": {"bonds_to_the_slab_Å": {"Mo1–Mo(s)": [2.59, 2.64, 2.75, 2.98, 3.02, 3.09], "C2–Mo(s)": [2.36, 2.39, 2.43], "H3–Mo(s)": [2.13], "C4–Mo(s)": [2.23], "C8–Mo(s)": [2.31], "C10–Mo(s)": [2.35, 2.38, 2.48], "H11–Mo(s)": [2.11], "C12–Mo(s)": [2.3], "C14–Mo(s)": [2.39, 2.5], "C16–Mo(s)": [2.38], "H22–Mo(s)": [1.89, 2.04, 2.15]}, "own_bonds_Å": {"Mo1–C4": 2.49, "C2–C4": 1.52, "Mo1–C6": 2.15, "C4–C6": 1.46, "Mo1–C8": 2.51, "C6–C8": 1.46, "C2–C10": 1.54, "C8–C10": 1.52, "C10–H11": 1.14, "C12–C14": 1.47, "Mo1–C16": 2.46, "C14–C16": 1.49, "Mo1–C18": 2.43, "C16–C18": 1.47, "C12–C20": 1.42, "C18–C20": 1.4}, "bader_charge_e": -1.92, "bader_charges_e": {"Mo1": 0.66, "C2": -0.39, "C4": -0.29, "C6": -0.2, "C8": -0.27, "C10": -0.4, "C12": -0.21, "C14": -0.27, "C16": -0.26, "C18": -0.16, "C20": -0.01}, "work_function_eV": {"clean": 4.46, "with_it": 3.93}, "d_band_centre_of_the_bonded_atoms_when_clean_eV": -0.19, "largest_move_of_a_slab_atom_Å": 0.16, "wavenumbers_cm-1": "187i 86 102 136 155 174 179 184 201 235 255 260 268 290 297 386 511 551 555 557 591 640 685 702 702 746 770 784 801 805 809 826 846 851 856 913 929 939 975 997 1009 1013 1035 1043 1060 1069 1131 1202 1214 1228 1257 1270 1285 1339 1367 1385 2511 2551 2929 2996 3021 3033 3046 3058 3073 3112", "structure_Å": "Mo1 0.00 0.00 0.89; C2 -2.48 -2.28 1.01; H3 -3.18 -2.99 1.56; C4 -1.27 -1.92 1.85; H5 -0.82 -2.71 2.48; C6 -1.42 -0.58 2.41; H7 -1.26 -0.35 3.47; C8 -2.41 0.08 1.57; H9 -2.94 0.94 2.00; C10 -3.22 -0.94 0.79; H11 -4.28 -1.01 1.20; C12 3.85 0.30 2.30; H13 4.90 0.45 2.59; C14 3.22 -1.02 2.15; H15 3.71 -1.93 2.50; C16 1.77 -0.82 2.40; H17 1.24 -1.58 2.99; C18 1.58 0.62 2.64; H19 0.71 1.08 3.11; C20 2.83 1.25 2.54; H21 3.00 2.33 2.65; H22 1.47 1.78 0.15; Mo(s) -0.47 -0.75 -1.54; Mo(s) 1.91 0.61 -1.46; Mo(s) -2.48 0.84 -0.60; Mo(s) -0.17 2.25 -0.68; Mo(s) -0.37 -2.82 0.03; Mo(s) 2.05 -1.48 0.13; Mo(s) -2.88 -2.09 -1.38; Mo(s) -2.75 -4.40 0.01; Mo(s) -4.95 -0.44 -0.71; Mo(s) 4.40 -0.18 0.12; Mo(s) 2.22 3.60 -0.73"}}, "notes": ["Whatever has over nine atoms other than H is in a wider cell than the rest. Each energy is taken against its own cell's clean slab."], "doubts": ["Some of these results are doubtful; see the notes after them."], "notes_on_the_results": {"doubts": ["MoHCp2* has a ring that lies on the slab, and holds its Mo by only one carbon, so it's well on the way to splitting.", "MoCp2* has a ring that lies on the slab, and holds its Mo by only one carbon, so it's well on the way to splitting."]}, "run_times": ["a search for a fragment's poses with the learned potential PET-MAD (121 atoms): 1,349 s on 16 vCPUs (AMD EPYC).", "a search for a step's saddles with the learned potential PET-MAD, 2 runs (121 atoms): 1,026 to 1,336 s each on 16 vCPUs (Intel Xeon).", "rev-vdW-DF2 search for a saddle and its ends in our DFT code, with the learned potential PET-MAD choosing the steps, 2 runs (121 atoms): 2,232 to 5,706 s each on 16 vCPUs (AMD EPYC, Intel Xeon).", "rev-vdW-DF2 relaxation of a slab in our DFT code (99 atoms): 82 s on 16 vCPUs (AMD EPYC).", "rev-vdW-DF2 single point on a slab in our DFT code, with a search for lower electronic states, 3 runs (99 to 121 atoms): 57 to 800 s each on 16 vCPUs (AMD EPYC).", "r²SCAN+rVV10 single point on a slab in our DFT code, with a search for lower electronic states, 2 runs (99 to 121 atoms): 197 to 316 s each on 16 vCPUs (AMD EPYC).", "optB88-vdW single point on a slab in our DFT code, with a search for lower electronic states, 2 runs (99 to 121 atoms): 84 to 90 s each on 16 vCPUs (AMD EPYC).", "RPBE single point on a slab in our DFT code, with a search for lower electronic states, 2 runs (99 to 121 atoms): 51 to 84 s each on 16 vCPUs (AMD EPYC, Intel Xeon).", "searches for saddles and their ends with a learned potential, and not DFT (121 atoms): 47 s on one shared H100.", "rev-vdW-DF2 force constants of an adsorbate by finite differences in our DFT code, 4 runs (121 atoms): 1,421 to 2,593 s each on 16 vCPUs (Intel Xeon)."]}